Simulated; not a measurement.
{"conductor": "Rh (fcc)", "boundary": "Σ9 (221)[1-10] symmetric tilt boundary", "disorientation_deg": 38.9, "guest": "Cu", "series": ["The resistance that guests add to the Σ9 (221)[1-10] symmetric tilt boundary of Rh (fcc)", "The resistance that Cu adds to conductors' grain boundaries"], "method": "Landauer transmission at zero bias between two semi-infinite perfect crystals, from plane-wave PAW DFT in our DFT code, in r²SCAN, PBEsol and LAK (the meta-GGA of Lebeda, Aschebrock and Kümmel), all on one structure. The junction's potential comes from a slab of 78 atoms, with about 15 Å or more of each crystal, k-points that span 38 Å or more, a Gaussian smearing of 0.1 eV and no search for lower electronic states. Each crystal's potential comes from a bulk run of its own. The plane waves fade out smoothly around 450 eV in r²SCAN, 360 eV in PBEsol and 570 eV in LAK. The conductance per area, G, is averaged over the electrons' energies at 300 K, with the atoms at rest, and is summed over 648 inequivalent k-points in r²SCAN, which the program refined. With G₁ and G₂ the perfect crystals' ballistic conductances, the specific resistance is 1/G − (1/G₁ + 1/G₂)/2, a formula that takes the arriving electrons' directions to be randomised. 1 fΩ m² is 10⁻¹⁵ Ω m². Those sizes and methods are of the cell with 4.62 guests per nm². The clean boundary has the same cutoffs, in its own repeat.", "structure_found_by": "The clean boundary is flat, ordered and at 0 K. 1,850 trials on interatomic potentials, ranked by the learned potential PET-MAD, proposed its forms. r²SCAN relaxed the best in a periodic bicrystal, whose boundaries are about 12 Å apart, and this is the lowest that ended soundly, or the simplest that ties with it. It was then set between two perfect crystals at r²SCAN's lattice, which were held at the offset of that bicrystal's grains, and r²SCAN relaxed the 19 Å between them again, in a slab with about 7 Å or more of each. At 1.15 guests per nm², a learned potential proposed the guest's sites, r²SCAN relaxed 6 of them, and the lowest sound one was taken. Each denser cell starts from that site in a smaller repeat, with no new search, so it needn't be the lowest form at its coverage, and whether it would form wasn't calculated. Every cell was relaxed as a bicrystal with guests at one of its two boundaries, whose grains could part and slide, and then between perfect crystals as the clean one was. The guests are an ordered array, and not a random one. The dilute guest had no moment over 0.1 μB, so no cell has spin.", "tests": "On 15 ordered grain boundaries in 11 conductors, 25 Å of each crystal in the slab changed the resistance by at most 0.5%. Relaxing a region about 10 Å thicker around each of those boundaries changed its resistance by at most 2%. As a second code, SIESTA with TBtrans repeated 200 of our smaller ordered boundaries in PBEsol, on the same structures and by the same formula. Of those, 95 had a guest, and 183 were drawn at random. It gave no result on 2 more. Our DFT code's whole resistance differed from SIESTA's by a median 1.3%, and by at most 20%. In seven null tests, in which the guest was the host's own atom in a shaken supercell, the resistance came within 1.5% of the clean boundary's, and our margin for a real change is twice that. Without the refined run, what the guests add in the main method moved by a median 0.2% of the clean boundary's resistance, and by at most 3%, in 51 cells of 19 cases. A null test at copper's coherent twin was then 3.6% off, so without that run the margin is 7% at a boundary that reflects under a tenth.", "lab_check": "We found no usable measurement of what a known amount of an impurity adds to a boundary's resistance. On elemental metals' clean boundaries this method missed its lab check, as in earlier studies, since real polycrystals resisted up to several times as much.", "the_dilute_site": {"about": "In r²SCAN, PBEsol and RPBE, on r²SCAN's structures, scaled to each method's lattice, at a fixed length and at 0 K. A negative energy favours the boundary over the guest's lowest site in the bulk. In 20 tests, twice the area moved such an energy by about 0.04 eV on average (3 to 6% of the mean size), and by 0.2 eV at most. The lab check above isn't of these energies.", "sort": "in place of Rh", "distance_from_the_boundary's_plane_A": 3.06, "segregation_energy_eV": {"r²SCAN": -0.13, "PBEsol": -0.13, "RPBE": -0.11}}, "by_coverage": [{"guests_per_nm2": 1.15, "guests'_spacing_along_their_rows_and_between_those_A": [9.7, 9.0], "doubts": ["Some of these results are doubtful; see the notes after them."], "results": {"r²SCAN": {"specific_resistance_fOhm_m2": 0.452, "conductance_per_fOhm_m2": 1.117, "perfect_crystal's_ballistic_conductance_per_fOhm_m2": 2.26, "percent_of_channels_reflected": 50.5, "program's_estimate_of_the_k_sum's_error_in_the_conductance_percent": 0.9}, "PBEsol": {"specific_resistance_fOhm_m2": 0.454, "conductance_per_fOhm_m2": 1.112, "perfect_crystal's_ballistic_conductance_per_fOhm_m2": 2.25, "percent_of_channels_reflected": 50.5, "program's_estimate_of_the_k_sum's_error_in_the_conductance_percent": 0.8}, "LAK": {"specific_resistance_fOhm_m2": 0.446, "conductance_per_fOhm_m2": 1.128, "perfect_crystal's_ballistic_conductance_per_fOhm_m2": 2.27, "percent_of_channels_reflected": 50.4, "program's_estimate_of_the_k_sum's_error_in_the_conductance_percent": 0.9}}, "clean_boundary's_specific_resistance_fOhm_m2": {"r²SCAN": 0.404, "PBEsol": 0.407, "LAK": 0.397}, "added_resistance_fOhm_m2": {"r²SCAN": 0.048, "PBEsol": 0.047, "LAK": 0.05}, "added_as_percent_of_the_clean": {"r²SCAN": 12, "PBEsol": 11, "LAK": 13}, "agreement": "All 3 methods with a value have it raise the resistance, by 11% to 13%.", "in_r²SCAN": {"guest's_neighbours_within_1.25_times_its_shortest_bonds_A": {"Rh": [2.61, 2.62, 2.65, 2.65, 2.68, 2.68, 2.68, 2.68, 2.68, 2.68, 2.69, 2.69]}, "widening_over_the_clean_boundary_A": -0.01, "grains'_slide_from_the_start_A": 0.0, "largest_change_in_a_distance_under_3.5_A_from_the_start_A": 0.01, "guest's_Bader_charge_e": 0.24}, "notes_on_the_results": {"doubts": ["In r²SCAN and PBEsol and LAK this cell or the clean one lacks the second, refined self-consistent run, so their difference is less sure."]}}, {"guests_per_nm2": 2.31, "guests'_spacing_along_their_rows_and_between_those_A": [5.4, 8.1], "doubts": ["Some of these results are doubtful; see the notes after them."], "results": {"r²SCAN": {"specific_resistance_fOhm_m2": 0.491, "conductance_per_fOhm_m2": 1.07, "perfect_crystal's_ballistic_conductance_per_fOhm_m2": 2.25, "percent_of_channels_reflected": 52.5, "program's_estimate_of_the_k_sum's_error_in_the_conductance_percent": 0.8}, "PBEsol": {"specific_resistance_fOhm_m2": 0.49, "conductance_per_fOhm_m2": 1.069, "perfect_crystal's_ballistic_conductance_per_fOhm_m2": 2.25, "percent_of_channels_reflected": 52.4, "program's_estimate_of_the_k_sum's_error_in_the_conductance_percent": 0.8}, "LAK": {"specific_resistance_fOhm_m2": 0.485, "conductance_per_fOhm_m2": 1.082, "perfect_crystal's_ballistic_conductance_per_fOhm_m2": 2.28, "percent_of_channels_reflected": 52.5, "program's_estimate_of_the_k_sum's_error_in_the_conductance_percent": 0.7}}, "clean_boundary's_specific_resistance_fOhm_m2": {"r²SCAN": 0.404, "PBEsol": 0.407, "LAK": 0.397}, "added_resistance_fOhm_m2": {"r²SCAN": 0.087, "PBEsol": 0.083, "LAK": 0.088}, "added_as_percent_of_the_clean": {"r²SCAN": 21, "PBEsol": 20, "LAK": 22}, "agreement": "All 3 methods with a value have it raise the resistance, by 20% to 22%.", "in_r²SCAN": {"guest's_neighbours_within_1.25_times_its_shortest_bonds_A": {"Rh": [2.61, 2.62, 2.65, 2.65, 2.67, 2.67, 2.68, 2.68, 2.69, 2.69, 2.69, 2.69]}, "widening_over_the_clean_boundary_A": -0.03, "grains'_slide_from_the_start_A": 0.01, "largest_change_in_a_distance_under_3.5_A_from_the_start_A": 0.11, "guest's_Bader_charge_e": 0.25}, "notes_on_the_results": {"doubts": ["In r²SCAN and PBEsol and LAK this cell or the clean one lacks the second, refined self-consistent run, so their difference is less sure."]}}, {"guests_per_nm2": 4.62, "guests'_spacing_along_their_rows_and_between_those_A": [2.7, 8.1], "doubts": ["Some of these results are doubtful; see the notes after them."], "results": {"r²SCAN": {"specific_resistance_fOhm_m2": 0.567, "conductance_per_fOhm_m2": 0.9895, "perfect_crystal's_ballistic_conductance_per_fOhm_m2": 2.26, "percent_of_channels_reflected": 56.1, "program's_estimate_of_the_k_sum's_error_in_the_conductance_percent": 0.9}, "PBEsol": {"specific_resistance_fOhm_m2": 0.563, "conductance_per_fOhm_m2": 0.9912, "perfect_crystal's_ballistic_conductance_per_fOhm_m2": 2.24, "percent_of_channels_reflected": 55.8, "program's_estimate_of_the_k_sum's_error_in_the_conductance_percent": 0.9}, "LAK": {"specific_resistance_fOhm_m2": 0.568, "conductance_per_fOhm_m2": 0.9933, "perfect_crystal's_ballistic_conductance_per_fOhm_m2": 2.28, "percent_of_channels_reflected": 56.4, "program's_estimate_of_the_k_sum's_error_in_the_conductance_percent": 0.8}}, "clean_boundary's_specific_resistance_fOhm_m2": {"r²SCAN": 0.404, "PBEsol": 0.407, "LAK": 0.397}, "added_resistance_fOhm_m2": {"r²SCAN": 0.163, "PBEsol": 0.156, "LAK": 0.171}, "added_as_percent_of_the_clean": {"r²SCAN": 40, "PBEsol": 38, "LAK": 43}, "agreement": "All 3 methods with a value have it raise the resistance, by 38% to 43%.", "in_r²SCAN": {"guest's_neighbours_within_1.25_times_its_shortest_bonds_A": {"Rh": [2.6, 2.61, 2.64, 2.64, 2.65, 2.65, 2.68, 2.68, 2.68, 2.68], "Cu": [2.69, 2.69]}, "widening_over_the_clean_boundary_A": -0.06, "grains'_slide_from_the_start_A": 0.07, "largest_change_in_a_distance_under_3.5_A_from_the_start_A": 0.09, "guest's_Bader_charge_e": 0.22}, "notes_on_the_results": {"doubts": ["In r²SCAN and PBEsol and LAK this cell or the clean one lacks the second, refined self-consistent run, so their difference is less sure."]}}], "the_boundary": {"about": "In r²SCAN, for the clean boundary in the periodic bicrystal. A bond joins atoms within 3.24 Å. An atom is disturbed if its neighbours lie, as a root mean square, over a tenth of the shortest bond from their places in either grain.", "lattice_constants_A": [3.801, 3.801, 3.801], "energy_J_m2": 1.179, "excess_volume_A3_per_A2": 0.27, "repeat's_area_A2": 21.7, "the_boundary's_plane_is": "a glide plane", "disturbed_atoms_per_nm2": 36.9, "net_bonds_missing_per_nm2": 27.7, "shortest_distances_A": {"bicrystal": {"Rh–Rh": 2.49}, "bulk": {"Rh–Rh": 2.69}}}, "structure_at_4.62_guests_per_nm2": {"guest's_place_among_the_atoms_between_counted_from_0": 10, "repeat_in_the_plane_A": [[2.6874, 0.0, 0.0], [0.0, 8.0623, 0.0]], "lower_crystal": {"fills_the_heights_below_A": 2.669, "vectors_A": [[-2.6874, 0.0, 0.0], [0.0, -8.0623, 0.0], [1.3437, 2.2395, 0.6334]], "atoms_A": [["Rh", 2.015, 6.068, 6.153]]}, "atoms_between_A": [["Rh", 0.671, 2.923, 2.979], ["Rh", 2.015, 5.165, 3.621], ["Rh", 0.672, 7.412, 4.251], ["Rh", 2.016, 1.587, 4.9], ["Rh", 0.672, 3.834, 5.498], ["Rh", 2.016, 6.073, 6.153], ["Rh", 0.672, 0.238, 6.791], ["Rh", 2.016, 2.511, 7.399], ["Rh", 0.672, 4.722, 8.044], ["Rh", 2.016, 6.952, 8.691], ["Cu", 0.672, 1.15, 9.224], ["Rh", 2.016, 3.364, 9.92], ["Rh", 0.672, 5.546, 10.606], ["Rh", 2.016, 7.936, 11.12], ["Rh", 0.672, 1.983, 11.695], ["Rh", 2.016, 6.115, 12.794], ["Rh", 0.673, 3.94, 13.318], ["Rh", 2.016, 1.63, 13.953], ["Rh", 0.672, 7.493, 14.612], ["Rh", 2.016, 5.235, 15.247], ["Rh", 0.672, 3.003, 15.862], ["Rh", 2.016, 0.773, 16.492], ["Rh", 0.672, 6.59, 17.136], ["Rh", 2.016, 4.338, 17.767], ["Rh", 0.672, 2.109, 18.399], ["Rh", 2.015, 7.933, 19.037], ["Rh", 0.672, 5.689, 19.655], ["Rh", 2.015, 3.449, 20.302], ["Rh", 0.671, 1.208, 20.929], ["Rh", 2.015, 7.025, 21.568]], "upper_crystal": {"fills_the_heights_above_A": 21.883, "vectors_A": [[2.6874, 0.0, 0.0], [0.0, 8.0623, 0.0], [-1.3437, -2.2395, 0.6334]], "atoms_A": [["Rh", 0.671, 2.103, 18.399]]}}, "run_times": ["r²SCAN relaxation between two leads, in our DFT code (52 atoms): 14 s on one H200.", "r²SCAN relaxation of a bicrystal and its third vector, in our DFT code, 2 runs (76 to 152 atoms): 11 to 14 s each on one H100.", "r²SCAN relaxation of a bicrystal and its third vector, in our DFT code, 2 runs (76 to 152 atoms): 35 to 89 s each on 32 vCPUs (AMD EPYC, Intel Xeon).", "r²SCAN relaxation between two leads, in our DFT code, 3 runs (52 to 208 atoms): 10 to 25 s each on one H100.", "r²SCAN transmission in our DFT code, 4 runs (78 to 312 atoms): 41 to 382 s each on one H100.", "PBEsol transmission in our DFT code, 3 runs (78 to 312 atoms): 56 to 363 s each on one H100.", "LAK transmission in our DFT code, 3 runs (78 to 312 atoms): 67 to 380 s each on one H100.", "PBEsol transmission in our DFT code (78 atoms): 831 s on 32 vCPUs (Intel Xeon).", "LAK transmission in our DFT code (78 atoms): 751 s on 32 vCPUs (Intel Xeon).", "r²SCAN relaxation of a bicrystal and its third vector, in our DFT code, 2 runs (38 atoms): 23 to 90 s each on 16 vCPUs (AMD EPYC, AMD EPYC 9755)."]}